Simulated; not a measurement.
{"formula": "ZnTeF6", "space_group": "R-3", "property": "Bader charges", "method": {"name": "r²SCAN, with Bader's analysis of the density", "program": "our DFT code", "known_error": "In our tests on over 100 crystals, our DFT code's and VASP's mean charges of an element differed by 0.01 e in the median, and by about 0.3 e at most, in perchlorates, where our DFT code's match a calculation with all the electrons."}, "notes": ["A Bader charge is not an oxidation state: in a salt it's usually smaller, and in an alloy it also counts how the atoms share the space.", "Our own script averages the atoms' charges, and gives any maximum of the density on a bond between two like atoms of a non-metal or metalloid to those atoms.", "The values leave out spin–orbit coupling.", "The remaining notes are on the crystal's structure and ground state.", "The gap of a halide in r²SCAN is typically 25 to 35% too narrow, by our tests.", "With spin–orbit coupling a gap in r²SCAN is usually too narrow, so it needn't be nearer the real one than the gap without."], "structure": {"cell": {"a": 5.262, "c": 14.37}, "sites": [["Zn", "3a", 0, 0, 0], ["Te", "3b", 0, 0, 0.5], ["F", "18f", 0.0064, 0.3725, 0.749]], "relaxed_in": "r²SCAN", "starting_structure": "a calculated one, made by putting other elements into a structure from the Materials Project or the Crystallography Open Database and relaxing it with the learned potential PET-OMat"}, "values": {"mean_charges_e": {"Zn": 1.56, "Te": 2.8, "F": -0.73}, "mean_basin_volumes_Å3": {"Zn": 8.5, "Te": 13.1, "F": 15.5}}, "ground_state": {"method": "r²SCAN", "program": "our DFT code", "energy_above_hull_meV_per_atom": 103, "magnetic_order": "none"}, "run_times": {"this_property": ["Our DFT code, r²SCAN single point with Bader charges (8 atoms, 7×7×7 k-mesh): 10 s on 4 vCPUs (AMD EPYC)."]}}